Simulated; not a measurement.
{"material": "C2/m Pt₃Si(11-1) on Fd-3m MgCu₂(111)", "family": "joints between two conductors", "design": {"substrate": "MgCu2", "film": "Pt3Si", "fit": 1}, "method": "One abrupt interface between two stoichiometric slabs in vacuum, at 0 K, with the film strained to the substrate. Indices are on the axes of each space group's standard setting. Each crystal was relaxed beforehand in r²SCAN+rVV10 in VASP. The learned potential PET-MAD ranked its faces and endings, and with D3 chose the arrangement, and but for magnetic metals and some other magnets set the film's thinning and inner displacements and each slab's far face, which DFT holds as they are. r²SCAN+rVV10 in our DFT code (PAW, 480 eV, dipole correction) relaxed up to 6 Å on each side of the interface, and the same atoms of each slab alone, for up to three pairs of endings. The values are those of the pair with the highest work of separation less the cost of its two cuts, which is the potential's less what the bare slabs gain in DFT.", "check_against_measurements": {"summary": "The works were compared with published values for 30 pairs. The 6 pairs of solid elements, whose values rest on estimated surface energies, were 0.27 J/m² off (root mean square), but the 24 of a metal on a carbide, nitride or boride, mostly measured as liquid drops and then raised by 28% (the median by which the solid metals' calculated surface energies exceed their liquids' measured surface tensions), were 1.3 J/m² too high on average, and their differences hardly beat predicting none (1.15 against 1.26 J/m²). The work functions of 41 faces, nearly all of elements, were 0.31 eV off, and 0.11 eV too low on average. Works between other compounds, and the distance, are unchecked. About a fifth of the library was added after this comparison: most of its magnets, ordered alloys and semimetals, every crystal of over 24 atoms, and those with Pr, Nd or a noble gas.", "properties": {"work of separation": {"bar": "missed, with an error in a change of 1.18 J/m², against a bar of 0.45 and 1.44 for predicting no change", "least_change_taken_as_resolved": "1.45 J/m²"}, "contact potential": {"bar": "missed, with an error in a change of 0.41 eV, against a bar of 0.30 and 0.82 for predicting no change", "least_change_taken_as_resolved": "0.45 eV"}}}, "warnings": ["Nothing tests how far the two crystals would react in time, or whether this interface could be grown. Other faces, endings or oxygen contents can give very different values."], "caution": "Some of these results are doubtful; see the notes after them.", "substrate": {"formula": "MgCu2", "space_group": "Fd-3m", "lattice_lengths_A": [6.94, 6.94, 6.94], "face": "(111)", "cells_in_the_ending": 1, "outer_planes_before_relaxing": "Mg, Cu at 0.5 Å, Mg at 1.0 Å, Cu₃ at 2.5 Å", "on_the_relaxed_bare_face": "each element's outermost atom lies at a depth of 0.0 Å for Mg and 0.4 Å for Cu", "bare_work_function_eV": 4.02}, "film": {"formula": "Pt3Si", "space_group": "C2/m", "lattice_lengths_A": [7.682, 7.844, 5.382], "face": "(11-1)", "cells_in_the_ending": 1, "outer_planes_before_relaxing": "Pt₂Si, Pt at 0.8 Å, Pt at 2.0 Å, Pt₂Si at 2.7 Å", "on_the_relaxed_bare_face": "each element's outermost atom lies at a depth of 0.0 Å for Pt and 0.2 Å for Si", "note": "The lattice lengths are the unstrained crystal's, and the bare levels the strained film's.", "bare_work_function_eV": 5.28}, "fit": "3 cells of Pt₃Si(11-1) on 4 of MgCu₂(111), with [3-12] along [10-1], in 83.4 Å² and 144 atoms; the film is strained by +3.4% and +0.7% in the plane and −1.8% along its normal", "values": {"work_of_separation_J_per_m2": 3.53, "shortest_distance_across_A": 2.44, "contact_potential_eV": 1.26}, "standard_errors": {"work_of_separation_J_per_m2": 0.02, "contact_potential_eV": 0.37, "shortest_distance_across_A": 0.03}, "definitions": {"work_of_separation_J_per_m2": "The energy to part the interface into two relaxed slabs, with the film still strained.", "shortest_distance_across_A": "The shortest distance between an atom of the substrate and one of the film.", "contact_potential_eV": "The film's work function less the substrate's, on the bare faces that join.", "standard_errors": "Rough allowances for tied endings, a field in a slab, charge in r²SCAN's bands or a semimetal's gap on the k-mesh. They aren't statistical, and leave out the method's own error."}, "search": ["the learned potential PET-MAD, with D3's dispersion, relaxed 96 placings of 6 pairs of endings, and has a work of separation of 3.81 J/m² for this one", "MgCu₂ ends, before relaxing and in one cell of its face, in Mg, Cu at 0.5 Å, Mg at 1.0 Å, Cu₃ at 2.5 Å", "Pt₃Si ends, before relaxing and in one cell of its face, in Pt₂Si, Pt at 0.8 Å, Pt at 2.0 Å, Pt₂Si at 2.7 Å"], "other_endings": ["in the same DFT with Pt₃Si ending in Pt, Pt₂Si at 0.7 Å, Pt₂Si at 2.5 Å, which ranks 0.03 J/m² behind: contact potential +1.29 eV and work of separation 3.49 J/m², with a bare work function of 5.31 eV for Pt₃Si and Pt–Cu nearest across (its joined cell's furthest atom, of Pt, moved 0.99 Å)", "in the same DFT with MgCu₂ ending in Mg, Cu₃ at 1.5 Å, which ranks 0.07 J/m² behind: contact potential +2.00 eV and work of separation 3.55 J/m², with a bare work function of 3.28 eV for MgCu₂ and Pt–Cu nearest across (its joined cell's furthest atom, of Pt, moved 2.79 Å; less sure, for a rearranged joined cell and a slab that may have changed form)", "another pair of endings ties with the first, in this ranking or in the potential's alone, so its values could have come first"], "bonding": "shortest distance across 2.44 Å (Si–Cu, the film's atom first); contacts within 1.17 times their covalent radii and 0.7 Å of both atoms' shortest: Si–Cu 2.4 per nm² at 2.44–2.48 Å, Pt–Mg 20.4 per nm² at 2.48–3.11 Å, Pt–Cu 10.8 per nm² at 2.54–3.00 Å, Si–Mg 3.6 per nm² at 2.67–2.83 Å", "structure": {"cell_A": [[9.814, 0.0, 0.0], [-4.907, 8.499, 0.0], [0.0, 0.0, 38.4]], "symbols": "Cu Cu Cu Mg Cu Mg Cu Cu Cu Mg Cu Mg Cu Cu Cu Mg Cu Mg Cu Cu Cu Mg Cu Mg Cu Cu Cu Mg Cu Mg Cu Cu Cu Mg Cu Mg Cu Cu Cu Mg Cu Mg Cu Cu Cu Mg Cu Mg Cu Cu Cu Mg Cu Mg Cu Cu Cu Mg Cu Mg Cu Cu Cu Mg Cu Mg Cu Cu Cu Mg Cu Mg Pt Si Pt Pt Pt Pt Si Pt Pt Si Pt Pt Pt Pt Si Pt Pt Si Pt Pt Pt Pt Si Pt Pt Si Pt Pt Pt Pt Si Pt Pt Si Pt Pt Pt Pt Si Pt Pt Si Pt Pt Pt Pt Si Pt Pt Si Pt Pt Pt Pt Si Pt Pt Si Pt Pt Pt Pt Si Pt Pt Si Pt Pt Pt Pt Si Pt", "substrate_atoms": 72, "positions_from_the_learned_potential_A": [[1.24, 2.11, 7.67], [8.57, 2.11, 7.67], [2.45, 0.02, 7.67], [4.91, 8.5, 8.96], [-0.0, 2.83, 9.58], [2.45, 1.41, 10.08], [-1.23, 3.54, 11.55], [1.23, 3.54, 11.55], [0.0, 1.41, 11.55], [2.45, 1.4, 13.02], [4.88, 8.48, 13.54], [-0.0, 2.84, 13.99], [3.65, 0.7, 15.41], [1.22, 0.68, 15.48], [2.44, 2.81, 15.47], [0.06, 2.87, 16.9], [2.46, 1.3, 17.44], [0.05, 0.17, 17.94], [-1.21, 6.36, 7.67], [6.11, 6.36, 7.67], [-0.0, 4.27, 7.67], [7.36, 4.25, 8.96], [-2.45, 7.08, 9.58], [0.0, 5.66, 10.08], [-3.68, 7.79, 11.55], [-1.22, 7.79, 11.55], [-2.45, 5.66, 11.55], [0.01, 5.68, 13.04], [-2.44, 4.26, 13.54], [-2.46, 7.07, 14.07], [1.24, 4.98, 15.56], [-1.19, 4.99, 15.53], [0.02, 7.08, 15.53], [-2.5, 7.01, 17.17], [0.1, 5.75, 17.66], [-2.37, 4.11, 17.7], [6.15, 2.11, 7.67], [3.66, 2.11, 7.67], [7.36, 0.02, 7.67], [-0.0, 8.5, 8.96], [4.91, 2.83, 9.58], [7.36, 1.41, 10.08], [3.68, 3.54, 11.55], [6.14, 3.54, 11.55], [4.91, 1.41, 11.55], [7.37, 1.41, 13.03], [0.02, 8.47, 13.52], [4.91, 2.83, 14.0], [8.58, 0.71, 15.56], [6.16, 0.75, 15.47], [7.38, 2.82, 15.49], [4.88, 2.87, 16.96], [7.38, 1.46, 17.62], [4.87, 0.12, 17.61], [3.7, 6.36, 7.67], [1.21, 6.36, 7.67], [4.9, 4.27, 7.67], [2.45, 4.25, 8.96], [2.45, 7.08, 9.58], [4.91, 5.66, 10.08], [1.23, 7.79, 11.55], [3.68, 7.79, 11.55], [2.45, 5.66, 11.55], [4.9, 5.67, 13.05], [2.46, 4.27, 13.54], [2.46, 7.08, 14.08], [6.12, 4.96, 15.52], [3.67, 4.95, 15.56], [4.89, 7.07, 15.56], [2.51, 7.06, 17.2], [4.85, 5.62, 17.59], [2.44, 4.15, 17.93], [0.39, 6.48, 30.73], [-2.3, 4.22, 30.55], [7.39, 1.81, 30.41], [-0.03, 3.47, 30.22], [-1.42, 5.53, 28.83], [5.79, 4.42, 28.21], [5.87, 1.96, 28.45], [8.16, 2.83, 27.94], [6.9, 0.73, 26.58], [-0.59, 1.48, 26.29], [-0.51, 4.76, 26.33], [6.75, 3.65, 25.74], [0.13, 2.77, 24.5], [7.45, 1.6, 24.02], [-2.37, 4.91, 23.9], [-0.0, 5.53, 23.63], [-1.42, 3.47, 22.22], [6.01, 1.48, 22.09], [1.03, 7.55, 22.01], [8.32, 0.73, 21.39], [6.46, 2.76, 20.15], [-0.65, 4.53, 19.72], [-1.16, 2.16, 19.54], [1.71, 8.29, 19.42], [0.39, 0.81, 30.73], [2.61, 7.05, 30.55], [2.48, 4.64, 30.41], [4.87, 6.3, 30.22], [3.49, 8.36, 28.83], [0.88, 7.26, 28.21], [0.96, 4.79, 28.45], [3.25, 5.66, 27.94], [2.0, 3.56, 26.58], [4.32, 4.31, 26.29], [4.4, 7.59, 26.33], [1.84, 6.48, 25.74], [5.04, 5.6, 24.5], [2.52, 4.44, 24.05], [2.61, 7.73, 23.97], [4.96, 8.38, 23.64], [3.51, 6.33, 22.31], [0.85, 4.33, 21.72], [1.02, 1.88, 21.98], [3.18, 3.66, 21.49], [1.89, 5.66, 19.99], [4.26, 7.01, 19.76], [4.61, 4.4, 19.71], [1.12, 2.37, 19.31], [5.3, 3.65, 30.73], [2.61, 1.38, 30.55], [-2.43, 7.47, 30.41], [4.87, 0.64, 30.22], [3.49, 2.7, 28.83], [0.88, 1.59, 28.21], [-3.94, 7.62, 28.45], [-1.65, 8.5, 27.94], [-2.91, 6.4, 26.58], [-0.59, 7.14, 26.29], [4.4, 1.93, 26.33], [1.84, 0.81, 25.74], [0.13, 8.43, 24.5], [-2.32, 7.28, 24.03], [2.48, 2.07, 23.89], [4.84, 2.81, 23.74], [3.67, 0.8, 22.16], [-4.01, 7.23, 21.7], [5.84, 4.76, 22.01], [-1.61, 6.45, 21.5], [-2.88, 8.36, 19.8], [3.92, 2.02, 19.37], [-0.53, 8.09, 20.16], [-3.18, 5.63, 19.46]], "relaxed_positions_A": [[1.24, 2.11, 7.67], [8.57, 2.11, 7.67], [2.45, 0.02, 7.67], [4.91, 8.5, 8.96], [-0.0, 2.83, 9.58], [2.45, 1.41, 10.08], [-1.23, 3.54, 11.55], [1.23, 3.54, 11.55], [0.0, 1.41, 11.55], [2.45, 1.4, 13.03], [4.9, 8.49, 13.54], [-0.0, 2.85, 14.01], [3.66, 0.7, 15.45], [1.22, 0.69, 15.5], [2.44, 2.81, 15.49], [0.07, 2.88, 16.95], [2.47, 1.34, 17.48], [0.05, 0.16, 17.95], [-1.21, 6.36, 7.67], [6.11, 6.36, 7.67], [-0.0, 4.27, 7.67], [7.36, 4.25, 8.96], [-2.45, 7.08, 9.58], [0.0, 5.66, 10.08], [-3.68, 7.79, 11.55], [-1.22, 7.79, 11.55], [-2.45, 5.66, 11.55], [0.01, 5.68, 13.04], [-2.44, 4.26, 13.56], [-2.45, 7.06, 14.09], [1.25, 4.98, 15.56], [-1.18, 4.99, 15.56], [0.01, 7.07, 15.56], [-2.5, 7.0, 17.19], [0.12, 5.71, 17.71], [-2.38, 4.11, 17.74], [6.15, 2.11, 7.67], [3.66, 2.11, 7.67], [7.36, 0.02, 7.67], [-0.0, 8.5, 8.96], [4.91, 2.83, 9.58], [7.36, 1.41, 10.08], [3.68, 3.54, 11.55], [6.14, 3.54, 11.55], [4.91, 1.41, 11.55], [7.37, 1.41, 13.04], [0.02, 8.47, 13.53], [4.92, 2.83, 14.02], [8.59, 0.71, 15.56], [6.16, 0.74, 15.49], [7.38, 2.82, 15.52], [4.89, 2.85, 16.98], [7.38, 1.45, 17.65], [4.86, 0.1, 17.64], [3.7, 6.36, 7.67], [1.21, 6.36, 7.67], [4.9, 4.27, 7.67], [2.45, 4.25, 8.96], [2.45, 7.08, 9.58], [4.91, 5.66, 10.08], [1.23, 7.79, 11.55], [3.68, 7.79, 11.55], [2.45, 5.66, 11.55], [4.91, 5.67, 13.06], [2.47, 4.28, 13.54], [2.45, 7.09, 14.09], [6.12, 4.96, 15.55], [3.68, 4.96, 15.57], [4.9, 7.08, 15.58], [2.49, 7.08, 17.18], [4.85, 5.62, 17.63], [2.48, 4.19, 17.94], [0.41, 6.45, 30.78], [-2.28, 4.19, 30.59], [7.41, 1.78, 30.46], [-0.01, 3.44, 30.27], [-1.4, 5.5, 28.88], [5.81, 4.39, 28.25], [5.89, 1.93, 28.5], [8.18, 2.8, 27.99], [6.93, 0.7, 26.63], [-0.57, 1.45, 26.33], [-0.48, 4.73, 26.37], [6.77, 3.62, 25.79], [0.15, 2.74, 24.55], [7.47, 1.59, 24.06], [-2.37, 4.91, 23.97], [-0.0, 5.53, 23.68], [-1.42, 3.47, 22.3], [6.03, 1.47, 22.14], [1.03, 7.54, 22.05], [8.34, 0.73, 21.42], [6.51, 2.75, 20.2], [-0.71, 4.54, 19.8], [-1.11, 2.16, 19.58], [1.69, 8.27, 19.46], [0.41, 0.79, 30.78], [2.63, 7.02, 30.59], [2.5, 4.61, 30.46], [4.9, 6.27, 30.27], [3.51, 8.33, 28.88], [0.9, 7.23, 28.25], [0.99, 4.76, 28.5], [3.28, 5.63, 27.99], [2.02, 3.53, 26.63], [4.34, 4.28, 26.33], [4.42, 7.56, 26.37], [1.86, 6.45, 25.79], [5.06, 5.57, 24.55], [2.52, 4.43, 24.07], [2.65, 7.72, 24.05], [5.01, 8.34, 23.68], [3.48, 6.33, 22.35], [0.84, 4.29, 21.79], [1.03, 1.83, 22.04], [3.17, 3.63, 21.52], [1.83, 5.64, 20.04], [4.19, 7.0, 19.77], [4.62, 4.39, 19.76], [1.18, 2.44, 19.38], [5.32, 3.62, 30.78], [2.63, 1.35, 30.59], [-2.4, 7.44, 30.46], [4.9, 0.61, 30.27], [3.51, 2.67, 28.88], [0.9, 1.56, 28.25], [-3.92, 7.59, 28.5], [-1.63, 8.47, 27.99], [-2.89, 6.37, 26.63], [-0.57, 7.12, 26.33], [4.42, 1.9, 26.37], [1.86, 0.79, 25.79], [0.15, 8.4, 24.55], [-2.29, 7.28, 24.1], [2.48, 2.06, 23.94], [4.82, 2.79, 23.78], [3.68, 0.78, 22.2], [-4.07, 7.23, 21.68], [5.82, 4.77, 22.05], [-1.65, 6.47, 21.59], [-2.89, 8.39, 19.82], [3.97, 1.99, 19.45], [-0.54, 8.05, 20.21], [-3.2, 5.65, 19.51]], "largest_force_eV_per_A": 0.022}, "notes_on_the_results": {"warnings": ["The crystals have begun to react or mix, and the values include that. These atoms have lost at least half of their shortest bonds to their own crystal, and are bonded to the other: 1 Pt of Pt₃Si (from Si to Mg)."]}, "run_times": ["structure search with the learned potential PET-MAD and D3 (144 atoms): 587 s on 16 vCPUs (AMD EPYC).", "r²SCAN+rVV10 relaxation of a slab in our DFT code, 7 runs (72 to 144 atoms): 40 to 586 s each on 16 vCPUs (AMD EPYC).", "r²SCAN+rVV10 single point of a slab in our DFT code, 7 runs (72 to 144 atoms): 68 to 549 s each on 16 vCPUs (AMD EPYC, Intel Xeon)."]}